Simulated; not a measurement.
{"formula": "V3Ni4P4", "space_group": "Pm", "property": "electric field gradients and quadrupole couplings", "method": {"name": "r²SCAN", "program": "our DFT code", "known_error": "In our tests on 74 crystals, none a known magnet or with a U, 83 quadrupole couplings lay typically 10% from the measured ones, but small ones can be far off, and in four salts with nearly degenerate d orbitals Fe's Mössbauer splittings were mostly 1.6 to 3 times too large."}, "notes": ["The gradients are for atoms at rest. Vzz is the tensor's principal value of largest size. A coupling is the size of eQVzz/h, for the isotope's tabulated quadrupole moment Q (Stone, IAEA, INDC(NDS)-0833, 2021). A site's number counts its element's sites in the structure's order.", "The gradient at Ni1, Ni2, Ni3 and Ni4 is less sure than the known error says. In our repeats of gradients over 0.3 × 10²¹ V/m² that passed our other checks, our DFT code's and VASP's sizes differed by over a quarter at 17 of 48 sites of Ni and 12 of 44 of Ir, against 4% of all others.", "The gradients are those of the magnetic state, whose order, uneven filling of the orbitals or slight distortion can give a site a gradient or an asymmetry that the structure's symmetry forbids. Where it makes a site's atoms differ, the largest is given. An NQR line leaves out the hyperfine field of that order, which would split it.", "The remaining notes are on the crystal's structure and ground state.", "r²SCAN can give a metal moments that are too large, or that the real one lacks, and can choose the wrong order."], "caution": "Some of these results are doubtful; see the notes after them.", "structure": {"cell": {"a": 5.786, "b": 3.508, "c": 6.698, "beta": 90.6}, "sites": [["V", "1a", 0, 0, 0], ["V", "1a", 0.4966, 0, 0.1457], ["V", "1b", 0.5608, 0.5, 0.4998], ["Ni", "1a", 0.3934, 0, 0.7623], ["Ni", "1a", 0.8895, 0, 0.3881], ["Ni", "1b", 0.1746, 0.5, 0.2647], ["Ni", "1b", 0.6676, 0.5, 0.8828], ["P", "1a", 0.271, 0, 0.4496], ["P", "1a", 0.7864, 0, 0.7012], ["P", "1b", 0.2796, 0.5, 0.9385], ["P", "1b", 0.7893, 0.5, 0.1989]], "relaxed_in": "r²SCAN", "starting_structure": "a guess, made by putting other elements into another crystal's structure, and relaxing or resizing it with learned potentials"}, "values": {"sites": {"V1": {"Vzz_1e21_V_per_m2": -2.64, "asymmetry": 0.4, "Vzz_axis": "towards a neighbouring P", "isotope": "51V", "quadrupole_coupling_size_MHz": 3.32, "highest_NQR_line_MHz": 0.699}, "V2": {"Vzz_1e21_V_per_m2": -3.4, "asymmetry": 0.05, "Vzz_axis": "towards a neighbouring P", "isotope": "51V", "quadrupole_coupling_size_MHz": 4.28, "highest_NQR_line_MHz": 0.917}, "V3": {"Vzz_1e21_V_per_m2": -2.89, "asymmetry": 0.24, "Vzz_axis": "towards a neighbouring P", "isotope": "51V", "quadrupole_coupling_size_MHz": 3.63, "highest_NQR_line_MHz": 0.774}, "Ni1": {"Vzz_1e21_V_per_m2": -1.83, "asymmetry": 0.59, "isotope": "61Ni", "quadrupole_coupling_size_MHz": 7.16, "highest_NQR_line_MHz": 3.78}, "Ni2": {"Vzz_1e21_V_per_m2": -1.92, "asymmetry": 0.14, "isotope": "61Ni", "quadrupole_coupling_size_MHz": 7.52, "highest_NQR_line_MHz": 3.77}, "Ni3": {"Vzz_1e21_V_per_m2": 1.13, "asymmetry": 0.91, "isotope": "61Ni", "quadrupole_coupling_size_MHz": 4.41, "highest_NQR_line_MHz": 2.49}, "Ni4": {"Vzz_1e21_V_per_m2": 2.03, "asymmetry": 0.66, "isotope": "61Ni", "quadrupole_coupling_size_MHz": 7.93, "highest_NQR_line_MHz": 4.25}, "P1": {"Vzz_1e21_V_per_m2": -0.91, "asymmetry": 0.99}, "P2": {"Vzz_1e21_V_per_m2": -4.51, "asymmetry": 0.53}, "P3": {"Vzz_1e21_V_per_m2": 3.05, "asymmetry": 0.49}, "P4": {"Vzz_1e21_V_per_m2": 0.94, "asymmetry": 0.05}}}, "ground_state": {"method": "r²SCAN", "program": "our DFT code", "energy_above_hull_meV_per_atom": 5, "magnetic_order": "ferromagnetic", "kind_of_order_is_decided_in_this_method": false}, "notes_on_the_results": {"notes": ["By Löwdin's projections, V1's d orbitals hold 4.08 electrons, and dxy + dx²−y² − (dxz + dyz)/2 − dz² is −0.09, with z along the axis of Vzz; V2's d orbitals hold 4.07 electrons, and dxy + dx²−y² − (dxz + dyz)/2 − dz² is −0.14, with z along the axis of Vzz; V3's d orbitals hold 4.02 electrons, and dxy + dx²−y² − (dxz + dyz)/2 − dz² is −0.14, with z along the axis of Vzz. These counts move charge from anions to cations, so they compare only between sites with like neighbours, and to about 0.03 electron. A positive imbalance makes Vzz more positive, but uneven p orbitals, which aren't counted, often outweigh it.", "At Ni1, Ni2, Ni3, Ni4, P1, P2, P3 and P4, a coarser mesh of k-points may change the gradient by up to a quarter, or by 0.04 × 10²¹ V/m² where it is small.", "Where the asymmetry is near 1, Vzz's sign and axis say little.", "The remaining notes are on the crystal's structure and ground state.", "The magnetic order is undecided, since the lowest states are too close to rank with confidence."]}, "run_times": {"this_property": ["Our DFT code, r²SCAN single point with electric field gradients, 2 runs (11 atoms, spin-polarised): 61 s (660 k-points) and 3.3 min (1,344 k-points) on 16 vCPUs (AMD EPYC).", "Our DFT code, r²SCAN single point (11 atoms, 660 k-points, spin-polarised): 2.0 min on 16 vCPUs (AMD EPYC).", "Together these used 1.7 vCPU-hours."]}}